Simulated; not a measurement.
{"material": "amorphous Zr₅₉Hf₃₅Ti₆ oxide", "family": "amorphous high-κ oxides", "design": {"base": "Zr", "second": "Ti", "second_percent": 6, "third": "Hf", "third_percent": 35, "fourth": null, "fourth_percent": 0, "nitrogen": 0}, "nominal_atomic_percent": {"Hf": 11.67, "O": 66.67, "Ti": 2.0, "Zr": 19.67}, "method": "One cell of this glass, which learned potentials quenched from the melt and DFT then relaxed. One cell's values scatter about the glass's. Springs kept the hot anions from pairing. So fast a quench leaves more disorder than a real glass has, and the composition may really crystallise or unmix. VASP then calculated the cells in r²SCAN+rVV10 at one k-point, without spin. A cell counts as relaxed if no force is over 0.15 eV/Å. A learned potential proposes how the ions follow a strain or a field, and directions in which it slides are pinned. That can leave one cell's modulus a fifth too high. The moduli are Voigt's averages, an upper bound. Neighbours are counted within 1.32 times the cation's usual distance to its three nearest anions, and their means are over the cations. The mean bond length averages each kind of bond's median. The formation energy is from the elements' crystals and molecules, whose runs had their own cutoff and k-meshes, with no correction. The electrons' responses are plain r²SCAN's. The spectrum is of independent electrons on a finer mesh, with the empty bands raised by HSE06's shift. Tauc's line is fitted where α is 30,000 to 200,000 per cm, and no gap is given where it ends well below the cells' lowest transitions. The index is at 633 nm, from ε∞ in a finite field, with that spectrum's dispersion.", "check_against_measurements": {"summary": "Against measurements on dense films and bulk glasses of oxides and oxynitrides, this method's mean error, and its root-mean-square error in a change, were: density 1% low and 5% (45 cases); Young's modulus 18% low and 21% (29 cases); index 1% high and 3% (34 cases); dielectric constant κ 3% low and 37% (76 cases); Tauc gap 13% low and 23% (31 cases, and 1 with no value). Over amorphous materials of all sorts, they were 1% high and 2% for 50 bond lengths, and 1% high and 13% for 53 coordination numbers. No formation energy or thermal conductivity was compared.", "properties": {"density": {"bar": "met", "least_change_taken_as_resolved": "12%"}, "Young's modulus": {"bar": "missed, with an error in a change of 21% (23% among films), against a bar of 11% and 64% for predicting no change", "least_change_taken_as_resolved": "26%"}, "refractive index": {"bar": "missed, with an error in a change of 4.1% among films, against a bar of 3.5% and 19% for predicting no change", "least_change_taken_as_resolved": "7%"}, "dielectric constant κ": {"bar": "missed, with an error in a change of 37% (45% among films), against a bar of 15% and 90% for predicting no change", "least_change_taken_as_resolved": "57%"}, "Tauc gap": {"bar": "missed, with an error in a change of 23%, against a bar of 9% and 39% for predicting no change", "least_change_taken_as_resolved": "26%"}, "mean bond length": {"bar": "missed, with an error in a change of 2.7% among films, against a bar of 2% and 22% for predicting no change", "least_change_taken_as_resolved": "4%"}, "mean coordination number": {"bar": "missed, with an error in a change of 13% (15% among films), against a bar of 10% and 69% for predicting no change", "least_change_taken_as_resolved": "17%"}}}, "known_limit": "In the comparison with measurements, five of nine films with much La or Zr had a calculated κ of 1.6 to 1.8 times the measured one, though two of LaLuO₃ had a third too little. So a rise in κ that comes from adding either may not be real.", "atoms_in_the_cell": {"Hf": 12, "O": 68, "Ti": 2, "Zr": 20}, "density_g_per_cm3": 6.736, "youngs_modulus_gpa": 141.038, "mean_coordination": 6.588, "mean_bond_length_angstrom": 2.128, "formation_energy_ev_per_atom": -3.65, "static_dielectric_constant": 22.608, "refractive_index": 2.155, "tauc_gap_ev": 4.854, "bulk_modulus_gpa": 125.162, "shear_modulus_gpa": 53.741, "electronic_dielectric_constant": 4.489, "hse06_gap_between_levels_at_gamma_ev": 4.837, "failures": [], "structure_from_the_learned_potential": {"cubic_cell_side_angstrom": 10.899, "positions_angstrom": {"Hf": [[1.433, 6.705, 8.808], [1.998, 5.406, 0.831], [2.029, 4.543, 4.576], [9.564, 10.069, 4.798], [9.286, 0.66, 7.997], [7.146, 7.606, 9.293], [7.144, 7.358, 5.968], [4.805, 3.048, 2.06], [10.387, 3.626, 2.074], [10.005, 5.824, 6.621], [5.09, 7.984, 0.969], [1.646, 1.037, 3.181]], "O": [[5.209, 8.169, 9.666], [1.934, 10.053, 2.611], [3.471, 1.435, 1.557], [0.256, 5.574, 5.015], [5.967, 1.208, 10.487], [10.272, 10.076, 7.039], [6.767, 5.38, 2.702], [8.129, 6.424, 7.624], [5.042, 5.474, 8.056], [6.501, 5.343, 5.705], [7.021, 7.288, 0.686], [3.753, 4.297, 5.936], [8.325, 3.452, 8.871], [1.323, 0.397, 0.204], [8.63, 10.619, 3.174], [8.344, 3.108, 1.504], [9.314, 5.228, 2.792], [10.658, 1.506, 2.017], [0.067, 8.534, 4.797], [3.379, 3.798, 0.717], [5.204, 7.807, 5.759], [8.43, 8.839, 10.054], [0.239, 0.617, 4.679], [1.286, 3.32, 6.098], [0.089, 7.468, 7.461], [9.592, 4.742, 0.18], [4.504, 8.247, 2.828], [5.857, 1.257, 2.135], [6.824, 5.535, 9.767], [4.148, 3.101, 9.272], [10.228, 2.204, 7.391], [6.058, 2.875, 7.069], [2.126, 5.602, 7.126], [9.069, 2.81, 3.877], [2.841, 6.496, 4.631], [9.196, 7.969, 2.472], [7.779, 9.12, 5.185], [2.573, 9.433, 5.283], [1.412, 7.608, 2.265], [8.555, 0.649, 5.899], [5.454, 0.61, 5.385], [0.929, 6.775, 10.8], [6.36, 2.983, 3.878], [0.851, 3.476, 0.467], [10.394, 9.591, 0.767], [2.233, 10.459, 7.613], [2.612, 5.169, 9.559], [10.81, 5.107, 8.411], [8.425, 0.386, 0.836], [7.269, 0.588, 8.142], [3.725, 3.747, 3.542], [8.906, 4.146, 6.186], [3.731, 0.541, 9.814], [9.97, 1.359, 9.8], [0.864, 2.996, 3.659], [3.896, 6.327, 0.643], [6.989, 8.674, 7.565], [3.674, 1.938, 7.056], [1.682, 8.757, 9.566], [1.383, 2.672, 8.989], [8.798, 6.574, 4.983], [3.61, 9.399, 0.387], [1.006, 5.174, 2.569], [3.122, 1.355, 4.504], [6.168, 9.756, 1.102], [2.955, 7.844, 7.676], [4.898, 10.469, 7.667], [5.897, 4.008, 0.627]], "Ti": [[10.296, 0.534, 0.508], [4.981, 0.261, 0.71]], "Zr": [[7.13, 4.5, 7.711], [8.276, 9.186, 1.142], [6.786, 10.442, 6.446], [3.554, 9.434, 9.081], [3.517, 0.125, 6.128], [7.848, 1.487, 2.556], [7.797, 4.614, 4.194], [10.407, 2.476, 5.428], [1.428, 9.054, 0.706], [4.694, 4.939, 10.095], [7.661, 5.088, 0.912], [4.88, 2.737, 5.276], [10.231, 3.541, 9.531], [10.491, 6.845, 3.39], [1.068, 9.047, 6.705], [2.451, 2.08, 10.612], [2.77, 8.296, 3.633], [2.568, 3.696, 7.736], [4.007, 6.384, 6.474], [5.323, 1.472, 8.589]]}}, "structure_relaxed_by_dft": {"cubic_cell_side_angstrom": 10.828, "positions_angstrom": {"Hf": [[1.385, 6.659, 8.789], [2.013, 5.466, 0.904], [2.007, 4.394, 4.538], [9.536, 9.774, 4.536], [9.241, 0.61, 7.865], [7.149, 7.681, 9.185], [7.035, 7.335, 5.914], [5.109, 3.379, 2.114], [10.267, 3.664, 2.03], [9.886, 5.75, 6.625], [5.111, 8.0, 0.987], [1.762, 0.985, 2.871]], "O": [[5.235, 8.206, 9.629], [1.956, 9.83, 2.662], [3.496, 1.432, 1.601], [0.185, 5.383, 5.016], [5.99, 1.171, 10.34], [10.188, 9.954, 6.896], [6.412, 4.985, 2.568], [8.046, 6.437, 7.555], [5.017, 5.472, 7.991], [6.332, 5.384, 5.586], [7.068, 7.294, 0.899], [3.685, 4.232, 5.936], [8.238, 3.445, 8.884], [1.321, 0.61, 0.616], [8.396, 10.517, 3.085], [8.223, 3.166, 1.473], [9.072, 5.348, 2.66], [10.242, 1.577, 2.006], [0.184, 8.29, 4.825], [3.451, 3.882, 0.846], [5.09, 7.824, 5.762], [8.385, 8.872, 10.051], [0.219, 0.432, 4.435], [1.284, 3.145, 6.012], [0.01, 7.385, 7.477], [9.568, 4.702, 0.166], [4.615, 8.137, 2.879], [5.912, 1.491, 2.027], [6.824, 5.675, 9.704], [4.053, 3.108, 9.214], [10.11, 2.205, 7.262], [5.977, 2.879, 7.031], [2.07, 5.529, 7.108], [9.088, 2.969, 3.878], [2.796, 6.348, 4.589], [9.344, 8.242, 2.815], [7.706, 9.026, 5.075], [2.587, 9.261, 5.307], [1.63, 7.379, 2.195], [8.593, 0.607, 5.685], [5.392, 0.588, 5.276], [0.858, 6.773, 10.77], [6.442, 2.887, 4.002], [0.892, 3.492, 0.522], [10.349, 9.545, 0.81], [2.192, 10.402, 7.567], [2.527, 5.137, 9.589], [10.736, 5.001, 8.344], [8.335, 0.395, 0.772], [7.249, 0.648, 7.969], [3.765, 3.675, 3.569], [8.621, 4.182, 6.21], [3.673, 0.579, 9.793], [9.955, 1.267, 9.659], [0.927, 2.849, 3.526], [3.919, 6.366, 0.607], [6.978, 8.702, 7.468], [3.629, 1.899, 6.99], [1.629, 8.756, 9.526], [1.352, 2.589, 8.989], [8.715, 6.507, 4.935], [3.553, 9.331, 0.418], [0.906, 5.12, 2.607], [3.056, 1.248, 4.417], [6.124, 9.784, 1.182], [2.896, 7.756, 7.693], [4.868, 10.404, 7.607], [5.93, 3.924, 0.317]], "Ti": [[10.164, 0.537, 0.496], [4.989, 0.383, 0.732]], "Zr": [[7.081, 4.465, 7.658], [8.232, 9.176, 1.262], [6.775, 10.419, 6.29], [3.53, 9.414, 9.052], [3.469, 0.082, 6.051], [7.883, 1.55, 2.582], [7.715, 4.618, 4.195], [10.404, 2.194, 5.261], [1.436, 8.909, 0.757], [4.642, 4.981, 9.983], [7.616, 5.078, 0.786], [4.802, 2.673, 5.219], [10.176, 3.443, 9.456], [10.457, 6.723, 3.466], [1.064, 8.936, 6.702], [2.511, 2.207, 10.656], [2.864, 8.165, 3.653], [2.48, 3.596, 7.683], [3.942, 6.309, 6.426], [5.27, 1.474, 8.505]]}}, "run_times": ["melt and quench on the learned potential PET-MAD-S 1.6 (with VASP's single points, to correct its pressure), 6 runs (99 to 102 atoms): 6,862 to 10,699 s each on 4 vCPUs (AMD EPYC).", "r²SCAN+rVV10 relaxation in VASP, 6 runs (99 to 102 atoms): 423 to 1,552 s each on 16 vCPUs (AMD EPYC, Intel Xeon).", "r²SCAN response to a field in VASP, 4 runs (102 atoms): 954 to 4,270 s each on 16 vCPUs (AMD EPYC, Intel Xeon).", "r²SCAN+rVV10 force constants in VASP, 4 runs (102 atoms): 329 to 963 s each on 16 vCPUs (AMD EPYC, Intel Xeon).", "r²SCAN+rVV10 elastic constants in VASP, 6 runs (99 to 102 atoms): 505 to 2,204 s each on 16 vCPUs (AMD EPYC).", "HSE06 levels in VASP, 4 runs (102 atoms): 209 to 333 s each on 16 vCPUs (AMD EPYC, Intel Xeon).", "r²SCAN optical spectrum in VASP, 4 runs (102 atoms): 665 to 1,056 s each on 16 vCPUs (AMD EPYC, Intel Xeon)."]}